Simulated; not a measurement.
{"series": "Pt adatoms on monolayer WS₂, under strain", "what_changes": "the biaxial strain", "about": "These values are gathered from the members' own records, and the series may have further members that aren't given here. A pair of members is compared in the methods that have both. The methods disagree on it if two put it in opposite orders, each by more than any stated margin, and it's otherwise too close to tell if one is within that margin. Signs are counted likewise. A percentage is null where the mean size is within the margin. Agreement between methods doesn't show that they're right.", "quantities": [{"quantity": "barrier for hopping, in the easiest direction, in eV", "methods_and_checks": ["Plane-wave PAW in the DFT code. Sites and paths were searched on a learned potential that was corrected to each member's first method, and were converged in every semilocal one, while any hybrid's values are single points. A barrier for hopping is the highest saddle on the lowest route that was found from the adatom's lowest site to a copy of it, less that site's energy. On flat faces, mostly of metals, r²SCAN+rVV10's barriers have a median error of 26% against 87 measurements, which misses our mark of 20%. Only 9 of them weren't on metals."], "members": [{"member": "no strain", "r²SCAN+rVV10": 0.564, "rev-vdW-DF2": 0.498, "PBEsol": 0.718, "HSE06": 0.464}, {"member": "1.5% of biaxial tension", "r²SCAN+rVV10": 0.643, "rev-vdW-DF2": 0.578, "PBEsol": 0.8, "HSE06": 0.543}, {"member": "3% of biaxial tension", "r²SCAN+rVV10": 0.714, "rev-vdW-DF2": 0.648, "PBEsol": 0.872, "HSE06": 0.611}], "agreement": {"margin": 0.02, "all methods": {"on_each_member's_sign": {"agree": 3, "disagree": 0}, "on_each_pair's_order": {"agree": 3, "disagree": 0}}, "rev-vdW-DF2 against r²SCAN+rVV10": {"on_each_member's_sign": {"agree": 3, "disagree": 0}, "on_each_pair's_order": {"agree": 3, "disagree": 0}, "mean_difference": -0.0657, "mean_absolute_difference_as_percent_of_the_mean_size": 10.3, "mean_absolute_difference_in_changes_between_members_as_percent_of_their_mean_size": 0.7}, "PBEsol against r²SCAN+rVV10": {"on_each_member's_sign": {"agree": 3, "disagree": 0}, "on_each_pair's_order": {"agree": 3, "disagree": 0}, "mean_difference": 0.156, "mean_absolute_difference_as_percent_of_the_mean_size": 24.4, "mean_absolute_difference_in_changes_between_members_as_percent_of_their_mean_size": 2.7}, "HSE06 against r²SCAN+rVV10": {"on_each_member's_sign": {"agree": 3, "disagree": 0}, "on_each_pair's_order": {"agree": 3, "disagree": 0}, "mean_difference": -0.101, "mean_absolute_difference_as_percent_of_the_mean_size": 15.8, "mean_absolute_difference_in_changes_between_members_as_percent_of_their_mean_size": 2.0}}}, {"quantity": "adsorption energy, in eV", "methods_and_checks": ["Plane-wave PAW in the DFT code. Sites and paths were searched on a learned potential that was corrected to each member's first method, and were converged in every semilocal one, while any hybrid's values are single points. An adsorption energy is from the clean slab and the free atom, and is negative where the atom binds. Against 26 measured adsorption energies of metal atoms, nearly all on metals, r²SCAN+rVV10's median error is 26% (0.53 eV; always guessing the measured median gives 15%), and it binds too strongly in 21. That misses our mark of 10%."], "members": [{"member": "no strain", "r²SCAN+rVV10": -2.787, "rev-vdW-DF2": -2.791, "PBEsol": -3.328, "HSE06+D3(BJ)": -2.725}, {"member": "1.5% of biaxial tension", "r²SCAN+rVV10": -2.901, "rev-vdW-DF2": -2.9, "PBEsol": -3.437, "HSE06+D3(BJ)": -2.824}, {"member": "3% of biaxial tension", "r²SCAN+rVV10": -3.01, "rev-vdW-DF2": -3.005, "PBEsol": -3.541, "HSE06+D3(BJ)": -2.917}], "agreement": {"margin": 0.02, "all methods": {"on_each_member's_sign": {"agree": 3, "disagree": 0}, "on_each_pair's_order": {"agree": 3, "disagree": 0}}, "rev-vdW-DF2 against r²SCAN+rVV10": {"on_each_member's_sign": {"agree": 3, "disagree": 0}, "on_each_pair's_order": {"agree": 3, "disagree": 0}, "mean_difference": 0.000667, "mean_absolute_difference_as_percent_of_the_mean_size": 0.1, "mean_absolute_difference_in_changes_between_members_as_percent_of_their_mean_size": 4.0}, "PBEsol against r²SCAN+rVV10": {"on_each_member's_sign": {"agree": 3, "disagree": 0}, "on_each_pair's_order": {"agree": 3, "disagree": 0}, "mean_difference": -0.536, "mean_absolute_difference_as_percent_of_the_mean_size": 18.5, "mean_absolute_difference_in_changes_between_members_as_percent_of_their_mean_size": 4.5}, "HSE06+D3(BJ) against r²SCAN+rVV10": {"on_each_member's_sign": {"agree": 3, "disagree": 0}, "on_each_pair's_order": {"agree": 3, "disagree": 0}, "mean_difference": 0.0773, "mean_absolute_difference_as_percent_of_the_mean_size": 2.7, "mean_absolute_difference_in_changes_between_members_as_percent_of_their_mean_size": 13.9}}}]}